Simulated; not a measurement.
{"material": "A free film of monoclinic (P2₁/c) ZrO2 with (-111) faces, 5 layers of cations thick, at its crystal's own lattice, with 3 × (HCl taken up) on each face of the cell", "series": ["A free film of monoclinic (P2₁/c) ZrO2 with (-111) faces, 5 layers of cations thick, at its crystal's own lattice, with both faces ended alike. What changes is the ending.", "A free film of a compound in the phase monoclinic (P2₁/c) with (-111) faces, 5 layers of cations thick, at its crystal's own lattice, with 3 × (HCl taken up) on each face of the cell. What changes is the compound.", "A free film of monoclinic (P2₁/c) ZrO2 with (-111) faces, 5 layers of cations thick, at its crystal's own lattice, with n × (HCl taken up) on each face of the cell. What changes is the number n.", "A free film of ZrO2 with faces that come from the fluorite cube's {111}, 5 layers of cations thick, at its crystal's own lattice, with 3 × (HCl taken up) on each face of the cell. What changes is the phase and its face."], "method": "Plane-wave PAW DFT in VASP 6.6.1, with static nuclei and a 600 eV cutoff, on a neutral periodic film of Zr20O40Cl6H6 with 14 Å of vacuum and a dipole correction. It was cut from the crystal's r²SCAN+rVV10 structure (indexed on a cell of 5.130, 5.234 and 5.291 Å at 90.0°, 99.1° and 90.0°), with a face of 6.760 × 7.328 Å at 63.6°. Energies are on a 1×2 k-mesh that is shifted off Γ. Levels are on a 2×2 one with Γ, which can miss a band's edge, and so are HSE06's energies, as differences from r²SCAN+rVV10's. One-shot HSE06 is HSE06's energy and levels on r²SCAN+rVV10's orbitals, without self-consistency. There is no vibrational energy, substrate or electrode. The learned potential PET-MAD, with an electrostatic term of ours, relaxed 657 arrangements of a face on 1 cut of the crystal, with the inside held, and then 48 whole films. With its steps, r²SCAN+rVV10 relaxed 5 structures, and this is the lowest that keeps the phase. The others ended +0.08, +0.09, +0.09 and +0.15 eV from it. No larger cell was searched, and no other phase unless the film fell into it. Every atom was free, with no symmetry. The other functionals' values are single points on that structure and on its crystal's. By our own marks, a film keeps its phase if at most a twentieth of its middle layers' bonds break, as few are new, and as vectors they lie within 0.42 Å of the crystal's on average. A bond that moves by over 1.2 Å counts as broken.", "known_errors": ["We have no measured energy for this sort of ending.", "The crystals' ionisation energies in HSE06, one-shot or self-consistent, against 9 from photoemission on oxides and GaN: 7% off on average (our mark is 10%), and 3 are too large in size; the changes between them are 71% off (mark 50%), and 24 of 27 go the right way. This missed our marks.", "A search with twice the effort, from another seed, found a lower form, by over 0.02 J/m², in 3 of 34 films with an ending or moved ions that keep their phase. The largest gain was 0.09 J/m², or 8% of their mean surface energy.", "The records give the forms so found, but a film with no such start may have missed as much.", "With hydrogen on the faces, the levels depend on which of several nearly tied arrangements is lowest. In 33 of our first 94 watered films with several forms, those within 0.1 eV of each other differed by over 0.5 eV in the vacuum's step, and by up to 1.9 eV, or 30% of an ionisation energy.", "In PBEsol, Quantum ESPRESSO's energies for each area differ from VASP's by 1.1% on average, in 82 of our bare films.", "On average over the 319 of our bare ZrO2 films that had both, one-shot HSE06 differs from self-consistent HSE06 by 0.2% in the energy for each area, +0.05 eV (+0.6%) in the ionisation energy and +0.12 eV (+2.4%) in the gap."], "thickness_at_the_crystal's_density_nm": 1.58, "r²SCAN+rVV10_phase": "Of the 50 bonds that its middle has as cut, it has broken 0, and it has made 0 new. As vectors they lie 0.06 Å from the crystal's. The coordination there is 6.7. So it keeps its phase.", "energies": {"about": "The film's energy over that of its crystal and the gases, for the area of its two faces, so it's their mean. The cell takes up 6 HCl, as free molecules at 0 K.", "surface_energy_J_per_m2": {"r²SCAN+rVV10": -0.269, "r²SCAN": -0.28, "PBEsol": -0.344, "LDA": -0.557, "one-shot HSE06": -0.251}, "the_compound's_usual_phase": "monoclinic (P2₁/c)", "the_film's_energy_over_that_phase's_crystal_and_the_gases_meV_per_cation": {"r²SCAN+rVV10": -74.5, "r²SCAN": -77.5, "PBEsol": -95.4, "LDA": -154.2, "one-shot HSE06": -69.5}, "coverage": "6.76 × (HCl taken up) per nm²", "energy_of_the_change_from_the_bare_film_eV": {"for": "each (HCl taken up)", "r²SCAN+rVV10": -1.506, "r²SCAN": -1.311, "PBEsol": -1.317, "LDA": -1.709, "one-shot HSE06": -1.195, "methods_agree_on_the_sign": "yes"}}, "r²SCAN+rVV10_stress": {"about": "The film's stress beyond its crystal's, as the mean of its two faces. It's positive where a face would shrink, and x is along the cell's first axis.", "surface_stress_N_per_m": {"xx": -2.63, "yy": -2.67, "xy": 0.43}}, "levels_eV": {"the_top's_vacuum_over_the_bottom's": {"r²SCAN+rVV10": 0.0, "r²SCAN": 0.0, "PBEsol": 0.0, "LDA": 0.0}, "about_the_edges": "Against the vacuum beside each face. The film's own edges are its last filled and first empty levels, wherever in the film they lie. The crystal's edges are those of the bulk, placed by the mean potential at the middle layers' cations, so they leave out surface states and confinement.", "the_film's_own_edges": {"r²SCAN+rVV10": {"top": {"ionisation_energy": 8.12, "electron_affinity": 4.57}, "bottom": {"ionisation_energy": 8.12, "electron_affinity": 4.58}, "gap": 3.54}, "one-shot HSE06": {"top": {"ionisation_energy": 8.78, "electron_affinity": 4.14}, "bottom": {"ionisation_energy": 8.78, "electron_affinity": 4.14}, "gap": 4.64}}, "the_crystal's_edges": {"r²SCAN+rVV10": {"top": {"ionisation_energy": 8.77, "electron_affinity": 4.63}, "bottom": {"ionisation_energy": 8.78, "electron_affinity": 4.63}, "gap": 4.15}, "one-shot HSE06": {"top": {"ionisation_energy": 9.5, "electron_affinity": 4.19}, "bottom": {"ionisation_energy": 9.51, "electron_affinity": 4.19}, "gap": 5.31}}, "change_in_the_crystal's_ionisation_energy_from_the_bare_film_as_the_faces'_mean": {"r²SCAN+rVV10": 1.61, "one-shot HSE06": 1.61, "methods_agree_on_the_sign": "yes"}}, "r²SCAN+rVV10_structure": {"about": "Coordinations are Hoppe's effective ones, with their weighted bond lengths. An anion's charge is Bader's, with its hydrogens'. A face's anions are those down to 1.2 Å under its outer layer of cations.", "space_group_within_0.05_A": "P-1", "its_cut_leaves_two_like_faces": true, "the_crystal": {"coordination": 6.7, "bond_A": 2.143, "bader_charge_e": 2.68, "anions": ["4 O on 3 cations at 2.10 Å, -1.31 e", "4 O on 4 cations at 2.21 Å, -1.36 e"]}, "layers_of_cations_from_the_top": {"coordination": [6.6, 6.7, 6.7, 6.7, 6.6], "bond_A": [2.183, 2.14, 2.142, 2.14, 2.184], "bader_charge_e": [2.65, 2.67, 2.68, 2.67, 2.65]}, "spacings_between_them_A": [3.171, 3.177, 3.177, 3.171], "their_changes_from_the_crystal's_percent": [0.3, 0.5, 0.5, 0.3], "each_face's_anions_and_any_foreign_ones_inside": {"top": ["2 Cl on 1 cation at 2.56 Å, -0.67 e", "1 Cl on 2 cations at 2.57 Å, -0.65 e", "4 O on 3 cations at 2.08 Å, -1.29 e", "2 O on 4 cations at 2.21 Å, -1.35 e", "1 OH on 3 cations at 2.25 Å, -0.71 e", "1 OH2 on 1 cation at 2.19 Å, -0.01 e"], "bottom": ["2 Cl on 1 cation at 2.56 Å, -0.67 e", "1 Cl on 2 cations at 2.57 Å, -0.65 e", "4 O on 3 cations at 2.08 Å, -1.29 e", "2 O on 4 cations at 2.21 Å, -1.35 e", "1 OH on 3 cations at 2.25 Å, -0.71 e", "1 OH2 on 1 cation at 2.19 Å, -0.01 e"]}, "cell_A": [[6.76, 0.0, 0.0], [3.255, 6.566, 0.0], [0.0, 0.0, 32.4]], "fractional_positions": {"Cl": "0.4269 0.1480 0.7836; 0.0506 0.6839 0.7775; 0.8068 0.2511 0.7511; 0.9067 0.6456 0.2489; 0.6627 0.2129 0.2225; 0.2866 0.7488 0.2164", "H": "0.4309 0.8782 0.7748; 0.3247 0.7221 0.7706; 0.7352 0.8654 0.7473; 0.9780 0.0315 0.2527; 0.3883 0.1750 0.2294; 0.2823 0.0189 0.2252", "O": "0.4423 0.7555 0.7598; 0.7030 0.8752 0.7175; 0.1544 0.3496 0.7124; 0.3953 0.5175 0.6993; 0.1230 0.8929 0.6926; 0.7934 0.5486 0.6736; 0.3699 0.0510 0.6684; 0.7202 0.1775 0.6605; 0.0862 0.6125 0.6354; 0.4517 0.7192 0.6242; 0.0134 0.2406 0.6190; 0.6929 0.8891 0.6018; 0.4172 0.2671 0.5944; 0.0967 0.9155 0.5771; 0.6600 0.4332 0.5716; 0.0222 0.5488 0.5594; 0.3917 0.9744 0.5381; 0.7524 0.0905 0.5270; 0.3140 0.6125 0.5210; 0.9948 0.2592 0.5045; 0.7186 0.6372 0.4955; 0.3995 0.2840 0.4790; 0.9610 0.8060 0.4730; 0.3216 0.9222 0.4619; 0.6912 0.3477 0.4406; 0.0534 0.4634 0.4284; 0.6166 0.9811 0.4229; 0.2962 0.6295 0.4056; 0.0204 0.0075 0.3982; 0.7000 0.6561 0.3810; 0.2616 0.1775 0.3757; 0.6272 0.2841 0.3646; 0.9931 0.7194 0.3395; 0.3434 0.8458 0.3315; 0.9199 0.3481 0.3264; 0.5903 0.0038 0.3073; 0.3180 0.3794 0.3007; 0.5590 0.5472 0.2875; 0.0104 0.0217 0.2825; 0.2707 0.1416 0.2402", "Zr": "0.4927 0.2148 0.7091; 0.0403 0.6493 0.6985; 0.4755 0.7502 0.6925; 0.0067 0.1968 0.6835; 0.8133 0.5811 0.6081; 0.3399 0.0250 0.5998; 0.7697 0.1300 0.5971; 0.2967 0.5767 0.5872; 0.1125 0.9506 0.5108; 0.6400 0.3963 0.5028; 0.0735 0.5001 0.4972; 0.6007 0.9459 0.4892; 0.4167 0.3199 0.4128; 0.9437 0.7667 0.4029; 0.3735 0.8717 0.4002; 0.9000 0.3157 0.3919; 0.7068 0.6999 0.3165; 0.2380 0.1466 0.3075; 0.6731 0.2476 0.3015; 0.2206 0.6821 0.2908"}}, "run_times": ["a crystal's r²SCAN+rVV10 relaxation in VASP, with steps from PET-MAD (12 atoms): 274 s on 16 vCPUs (AMD EPYC).", "a search of the faces with the learned potential PET-MAD, 5 runs (60 to 72 atoms): 151 to 598 s each on 16 vCPUs (AMD EPYC, Intel Xeon).", "a film's r²SCAN+rVV10 relaxation in VASP, with steps from PET-MAD, 6 runs (60 to 72 atoms): 602 to 1,312 s each on 16 vCPUs (AMD EPYC, Intel Xeon).", "relaxations with the learned potential PET-MAD, 2 runs (60 to 72 atoms): 31 to 57 s each on 8 vCPUs (AMD EPYC, Intel Xeon).", "a film's single points in VASP, in r²SCAN+rVV10, r²SCAN, PBEsol and the LDA, with Bader's charges by critic2, 2 runs (60 to 72 atoms): 1,135 to 1,614 s each on 16 vCPUs (AMD EPYC).", "a film's one-shot HSE06 single point in VASP, after one in r²SCAN+rVV10 (72 atoms): 1,366 s on 32 vCPUs (Intel Xeon).", "a crystal's single points in VASP, in r²SCAN+rVV10, r²SCAN, PBEsol and the LDA, with Bader's charges by critic2 (12 atoms): 253 s on 8 vCPUs (AMD EPYC).", "a crystal's one-shot HSE06 single point in VASP, after one in r²SCAN+rVV10, 2 runs (12 atoms): 197 to 276 s each on 8 vCPUs (AMD EPYC).", "a crystal's single points in VASP, in r²SCAN+rVV10, r²SCAN, PBEsol and the LDA, with Bader's charges by critic2 (12 atoms): 179 s on 16 vCPUs (AMD EPYC).", "a film's one-shot HSE06 single point in VASP, after one in r²SCAN+rVV10 (60 atoms): 1,290 s on 16 vCPUs (AMD EPYC).", "a molecule's r²SCAN+rVV10 relaxation in VASP, and its single points in the other functionals (2 atoms): 239 s on 16 vCPUs (AMD EPYC)."]}